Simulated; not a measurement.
{"formula": "LiNbO3", "space_group": "Pbcm", "property": "relaxed structure and formation energy", "method": {"name": "r²SCAN", "program": "dft", "known_error": "On oxides and halides in our tests, it missed measured formation enthalpies by 0.07 eV per atom and volumes by 1% on average. Its competing phases and elements may have used any of our builds. Put on one zero, their energies agreed within 0.13 meV per atom in nine of ten, but about one magnetic run in fifty ended in another state."}, "notes": ["A learned potential took the relaxation's first steps, and DFT finished it. No distortion of lower symmetry was looked for, except any that an order of spins or orbitals brings, so the crystal may be unstable against one.", "The hull is built from a list of measured and predicted phases of these elements, in the same method. Most of those were relaxed by a learned potential and then loosely by DFT, which in a few left the potential's cell as it was.", "In our tests the cohesive energies of 22 transition metals missed by 0.4 eV per atom on average, and a compound carries its elements' errors in proportion.", "A label such as Li1 counts that element's sites, in the structure's order.", "The formation energy is relative to bcc Li, bcc Nb and O₂ molecules.", "In a wide-gap oxide of Ti, V, Nb, Ta, Mo or W, the gap in r²SCAN is typically 0 to 15% below the measured edge of absorption, by our tests."], "structure": {"cell": {"a": 5.206, "b": 5.458, "c": 14.953}, "sites": [["Li", "4c", 0.2395, 0.25, 0], ["Li", "4d", 0.2452, 0.2324, 0.25], ["Nb", "8e", 0.2582, 0.7464, 0.1252], ["O", "4c", 0.8685, 0.25, 0], ["O", "4d", 0.3676, 0.8177, 0.25], ["O", "8e", 0.0651, 0.0317, 0.6556], ["O", "8e", 0.4321, 0.0877, 0.0949]], "relaxed_in": "r²SCAN", "before_relaxation": {"source": "a calculated one from the Materials Project", "space_group": "Pbcm", "cell": {"a": 5.302, "b": 5.569, "c": 15.149}, "sites": [["Li", "4c", 0.2454, 0.25, 0], ["Li", "4d", 0.2493, 0.2173, 0.25], ["Nb", "8e", 0.257, 0.7351, 0.125], ["O", "4c", 0.8703, 0.25, 0], ["O", "4d", 0.3647, 0.808, 0.25], ["O", "8e", 0.066, 0.041, 0.6554], ["O", "8e", 0.436, 0.0779, 0.095]]}}, "values": {"formation_energy_eV_per_atom": -2.768, "energy_above_hull_meV_per_atom": 29, "cohesive_energy_eV_per_atom": 6.07, "band_gap_eV": 3.32, "gap_is_direct": false, "least_direct_gap_eV": 3.38, "density_g_per_cm3": 4.62, "volume_Å3_per_atom": 10.62, "magnetic_order": "none", "dimensions_of_bonding": 3, "is_polar": false, "nearest_neighbours_Å": {"Nb–O": 1.88, "Li–O": 1.93}, "neighbours": {"Li1": "7 O (3 at 1.93 to 1.95 and 4 at 2.77 to 2.79 Å) [2 more O at 2.89 Å]", "Li2": "8 O at 2.07 to 2.64 Å", "Nb": "6 O at 1.88 to 2.12 Å [NbO₆ octahedron, uneven bonds, angles 83 to 98°]", "O1": "3 Li (1 at 1.93 and 2 at 2.79 Å) and 2 Nb at 1.98 Å", "O2": "2 Nb at 1.99 Å and 2 Li at 2.07 and 2.35 Å", "O3": "2 Nb at 1.88 and 2.12 Å and 3 Li (1 at 2.13, 1 at 2.58 and 1 at 2.77 Å)", "O4": "2 Nb at 1.89 and 2.12 Å and 2 Li at 1.95 and 2.64 Å"}, "shortest_distances_of_other_pairs_Å": {"Li–Nb": 3.19, "Li–Li": 3.7, "Nb–Nb": 3.71}, "lowest_mixture_of_other_formulas": [{"formula": "LiNb3O8", "space_group": "P2_1/c", "share_of_atoms": 0.6, "formation_energy_eV_per_atom": -2.864, "structure_is_from": "the Materials Project"}, {"formula": "Li3NbO4", "space_group": "I-43m", "share_of_atoms": 0.4, "formation_energy_eV_per_atom": -2.628, "structure_is_from": "the Materials Project"}], "energy_above_that_mixture_meV_per_atom": 2}, "measured": ["Measured on LiNbO3 (R3c): band gap 4.0 eV (approximate).", "Measured on LiNbO3 (trigonal, R3c): band gap 4.2 eV (single crystal).", "Measured on LiNbO3 (R3c): density 4.61 g/cm³.", "Measured on LiNbO3 (point group 3m, R3c): density 4.7 g/cm³ (single crystal).", "Measured on LiNbO3 (hexagonal, R3c): formation enthalpy -1365.2 kJ/mol, or -2.8299 eV/atom (298 K).", "Measured on LiNbO3 (rhombohedral, R3c): formation enthalpy -1342 kJ/mol, or -2.782 eV/atom (powder, 298 K, oxide melt solution calorimetry with thermochemical cycle).", "Measured on LiNbO3 (R3c): formation enthalpy -1338 kJ/mol.", "Measured on LiNbO3 (R3c): optical gap 3.7 eV (single crystal).", "Measured on LiNbO3 (R3c): smallest direct gap 3.8 eV (single crystal, optical absorption).", "Measured on LiNbO3 (R3c): smallest direct gap 4.0 eV (single crystal, 298 K, direct transition).", "Measured on LiNbO3 (R3c): volume 10.55 Å³/atom (diffraction).", "Measured on LiNbO3 (R3c): volume 10.62 Å³/atom (293 K, diffraction).", "Measured on LiNbO3 (R3c): volume 10.63 Å³/atom (293 K, diffraction)."], "notes_on_the_results": {"notes": ["Through its 7 O, Li1 shares edges with 4 Li and 6 Nb, and corners with 4 Li and 2 Nb. Through its 8 O, Li2 shares faces with 2 Nb, edges with 4 Li and 4 Nb, and corners with 4 Li and 2 Nb. Through its 6 O, Nb shares a face with 1 Li, edges with 5 Li, and corners with 2 Li and 6 Nb (Nb–O–Nb 136 to 147°).", "The crystal lies 29 meV per atom above another structure of this formula, a measured one (COD 2101175) in space group R3c. That structure has a formation energy of −2.797 eV per atom and 10.6 Å³ per atom, and is listed with 10 atoms in its primitive cell. On its own mesh of k-points, that structure's gap is 4.0 eV in r²SCAN.", "No moments survive from a start with parallel spins.", "The band gap is indirect, from a point near k = (0.35, 0, 0) to the zone-boundary point k = (0.5, 0.5, 0). The least direct gap lies at a point near k = (0.21, 0.2, 0). Here k is in the reciprocal axes of the conventional cell."]}, "run_times": {"relaxation_and_ground_state": ["The learned potential PET-MAD, first guess at the structure, which DFT may not use (40 atoms): 12 s on 4 vCPUs (Intel Xeon).", "r²SCAN single point, 2 runs (40 atoms): 11 s (24 k-points, spin-polarised) and 14 s (100 k-points) on 16 vCPUs (AMD EPYC).", "r²SCAN relaxation (40 atoms, 24 k-points, 8 steps): 17 s on 16 vCPUs (AMD EPYC).", "r²SCAN single point with band energies, 4 runs (40 atoms, 24 k-points): from 7 s (bands at 10 k-points) to 13 s (bands at 49 k-points) on 16 vCPUs (AMD EPYC), summing to 39 s.", "Together these used 22 vCPU-minutes."]}}